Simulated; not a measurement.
{"formula": "Sr3Pd3In8", "space_group": "C2/m", "property": "relaxed structure and formation energy", "method": {"name": "r²SCAN", "program": "dft", "known_error": "On alloys and other crystals with few anions or none in our tests, it missed measured formation enthalpies by 0.05 eV per atom and volumes by 1.5% on average. Its competing phases and elements may have used any of our builds. Put on one zero, their energies agreed within 0.13 meV per atom in nine of ten, but about one magnetic run in fifty ended in another state."}, "notes": ["A learned potential took the relaxation's first steps, and DFT finished it. No distortion of lower symmetry was looked for, except any that an order of spins or orbitals brings, so the crystal may be unstable against one.", "The hull is built from a list of measured and predicted phases of these elements, in the same method. Most of those were relaxed by a learned potential and then loosely by DFT, which in a few left the potential's cell as it was.", "In our tests the cohesive energies of 22 transition metals missed by 0.4 eV per atom on average, and a compound carries its elements' errors in proportion.", "The states at the Fermi level are averaged over about 0.1 eV.", "A label such as Sr1 counts that element's sites, in the structure's order.", "The formation energy is relative to fcc Sr (ferromagnetic in r²SCAN, unlike the real metal; the moments lower that metal by about 8 meV per Sr atom), fcc Pd (ferromagnetic in r²SCAN, unlike the real metal; the moments lower that metal by about 10 meV per Pd atom) and tetragonal In.", "Our list of phases has no other structure of this formula, so none was compared."], "values": {"formation_energy_eV_per_atom": -0.588, "energy_above_hull_meV_per_atom": 54, "cohesive_energy_eV_per_atom": 3.22, "band_gap_eV": 0.0, "states_at_fermi_level_per_eV_per_atom": 0.4, "unenhanced_sommerfeld_coefficient_mJ_per_K2_per_mol_of_atoms": 0.94, "density_g_per_cm3": 7.27, "volume_Å3_per_atom": 24.48, "magnetic_order": "none", "dimensions_of_bonding": 3, "is_polar": false, "nearest_neighbours_Å": {"Pd–In": 2.72, "Sr–In": 3.28}, "neighbours": {"Sr1": "8 In (4 at 3.49, 2 at 3.51 and 2 at 3.53 Å), 4 Pd at 3.67 Å and 2 Sr at 4.11 Å [4 more In at 4.07 Å]", "Sr2": "11 In at 3.28 to 3.79 Å, 3 Pd (1 at 3.43 and 2 at 3.46 Å) and 1 Sr at 4.11 Å [2 more Pd at 3.96 Å]", "Pd1": "8 In (2 at 2.79, 4 at 2.92 and 2 at 2.97 Å) [distorted cube]", "Pd2": "5 In at 2.72 to 2.86 Å and 5 Sr (1 at 3.43, 2 at 3.46 and 2 at 3.67 Å)", "In1": "1 Pd at 2.79 Å, 5 In (2 at 3.00, 1 at 3.17 and 2 at 3.22 Å) and 4 Sr (2 at 3.33, 1 at 3.51 and 1 at 3.54 Å)", "In2": "4 Pd (2 at 2.74, 1 at 2.86 and 1 at 2.97 Å), 2 In at 3.21 Å and 4 Sr (2 at 3.34, 1 at 3.49 and 1 at 3.53 Å)", "In3": "1 Pd at 2.72 Å, 4 In (2 at 3.00, 1 at 3.12 and 1 at 3.17 Å) and 5 Sr (2 at 3.28, 2 at 3.49 and 1 at 3.79 Å)", "In4": "3 Pd (1 at 2.75 and 2 at 2.92 Å), 6 In (1 at 3.12, 2 at 3.21 and 3 at 3.22 Å) and 2 Sr at 3.42 and 3.59 Å"}, "lowest_mixture_of_other_formulas": [{"formula": "SrPdIn2", "space_group": "Cmcm", "share_of_atoms": 0.476, "formation_energy_eV_per_atom": -0.697, "structure_is_from": "the Materials Project"}, {"formula": "SrIn2", "space_group": "P6_3/mmc", "share_of_atoms": 0.286, "formation_energy_eV_per_atom": -0.621, "structure_is_from": "the Materials Project"}, {"formula": "Pd2In3", "space_group": "P-3m1", "share_of_atoms": 0.238, "formation_energy_eV_per_atom": -0.556, "structure_is_from": "the Materials Project"}], "energy_above_that_mixture_meV_per_atom": 54}, "structure": {"cell": {"a": 17.355, "b": 4.875, "c": 9.729, "beta": 123.61}, "sites": [["Sr", "2a", 0, 0, 0], ["Sr", "4i", 0.2845, 0, 0.2885], ["Pd", "2c", 0, 0, 0.5], ["Pd", "4i", 0.3432, 0, 0.0045], ["In", "4i", 0.1365, 0, 0.4326], ["In", "4i", 0.1481, 0, 0.858], ["In", "4i", 0.3476, 0, 0.7295], ["In", "4i", 0.4926, 0, 0.3277]], "relaxed_in": "r²SCAN", "before_relaxation": {"source": "a calculated one from the Alexandria database", "space_group": "C2/m", "cell": {"a": 17.466, "b": 4.956, "c": 9.719, "beta": 123.44}, "sites": [["Sr", "2a", 0, 0, 0], ["Sr", "4i", 0.2831, 0, 0.2859], ["Pd", "2c", 0, 0, 0.5], ["Pd", "4i", 0.3428, 0, 0.0054], ["In", "4i", 0.1369, 0, 0.4334], ["In", "4i", 0.1472, 0, 0.8545], ["In", "4i", 0.3489, 0, 0.7306], ["In", "4i", 0.493, 0, 0.3281]]}}, "notes_on_the_results": {"notes": ["No moments survive from a start with parallel spins."]}, "run_times": {"relaxation_and_ground_state": ["The learned potential PET-MAD, first guess at the structure, which DFT may not use (14 atoms): 13 s on 4 vCPUs (AMD EPYC).", "r²SCAN single point, 2 runs (14 atoms): 19 s (96 k-points, light settings) and 26 s (36 k-points, spin-polarised) on 4 vCPUs (Intel Xeon).", "r²SCAN single point, 2 runs (14 atoms): 11 s (96 k-points, spin-polarised, light settings) and 29 s (240 k-points) on 16 vCPUs (Intel Xeon).", "r²SCAN relaxation, 2 runs (14 atoms): 24 s (135 k-points, 5 steps) and 30 s (240 k-points, 4 steps) on 16 vCPUs (Intel Xeon).", "r²SCAN single point with band energies (14 atoms, 135 k-points, bands at 218 k-points): 75 s on 16 vCPUs (Intel Xeon).", "Together these used 49 vCPU-minutes."]}}